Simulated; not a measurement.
{"formula": "Ta", "space_group": "Im-3m", "property": "the elastic constants, and the bulk, shear and Young's moduli, in a hybrid", "method": {"name": "small strains in a hybrid, starting from the crystal as relaxed in B3LYP", "program": "dft", "run_in": "B3LYP", "as_run": ["The DFT code strained the relaxed crystal in B3LYP. Its stresses are corrected for a coarse k-mesh by runs of r²SCAN. r²SCAN has next to no gap there, so that correction is rough. With unscreened exchange a metal's shear constants may be further off."], "in_general": "The crystal is strained slightly along each independent direction, in the hybrid that relaxed it and its own magnetic order. Each cell's atoms are relaxed on a coarse k-mesh, and r²SCAN's change of stress on a fine one corrects for that, except in a magnetic or correlated insulator, or where a strain nearly closes r²SCAN's gap. The moduli are Hill's means at 0 K. The DFT code relaxes the crystal and each strained cell's atoms, and gives the stresses. Our own scripts combine them and fit the constants."}, "caution": "Some of these results are doubtful; see the notes after them.", "values": {"bulk_modulus_in_GPa": 200, "shear_modulus_in_GPa": 68, "Young's_modulus_in_GPa": 182}, "structure": {"cell": {"a": 3.331}, "sites": [["Ta", "2a", 0, 0, 0]], "relaxed_in": "B3LYP", "starting_structure": "a measured one from the Crystallography Open Database"}, "notes_on_the_results": {"notes": ["The DFT code strained the relaxed crystal in B3LYP. Its stresses are corrected for a coarse k-mesh by runs of r²SCAN. r²SCAN has next to no gap there, so that correction is rough. With unscreened exchange a metal's shear constants may be further off.", "Elastic constants in GPa (atoms relaxed under strains of about 2%): C₁₁ = 274, C₁₂ = 162, C₄₄ = 76.6.", "A polycrystal, by Hill's mean: bulk modulus 200 GPa, shear modulus 67.5 GPa, Young's modulus 182 GPa, Poisson's ratio 0.35.", "With 4,096 k-points on the coarse mesh in place of 2,744, the bulk and shear moduli are 201 and 58.4 GPa, and single strains' stiffnesses move by up to 18%.", "Held at the hybrid's lattice and not its own, and with its atoms relaxed, r²SCAN gives a bulk modulus of 187 GPa and a shear modulus of 61.6 GPa."], "on_the_method": {"caveats": ["With 4,096 k-points on the coarse mesh in place of 2,744, the bulk and shear moduli are 201 and 58.4 GPa, and single strains' stiffnesses move by up to 18%."]}}, "run_times": {"this_calculation": ["r²SCAN relaxation in a fixed cell for the elastic constants (1 atom, 28×28×28 k-mesh, 1 step): 6 s on 4 vCPUs (Intel Xeon).", "r²SCAN relaxation in a fixed cell for the elastic constants, 2 runs (1 atom, 28×28×28 k-mesh, 1 step): 6 to 10 s each on 16 vCPUs (AMD EPYC).", "B3LYP relaxation in a fixed cell for the elastic constants, 2 runs (1 atom, 14×14×14 k-mesh, 1 step): 33 to 55 s each on 16 vCPUs (AMD EPYC).", "r²SCAN single point for the elastic constants, 6 runs (1 atom): from 2 s (16×16×16 k-mesh) to 16 s (28×28×28 k-mesh) on 4 vCPUs (Intel Xeon), summing to 40 s.", "B3LYP single point for the elastic constants, 2 runs (1 atom, 16×16×16 k-mesh): 2.0 to 2.1 min each on 16 vCPUs (Intel Xeon).", "Together these used 97 vCPU-minutes."]}}